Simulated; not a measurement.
{"formula": "Sr15Pd5O24", "space_group": "R32", "property": "relaxed structure and formation energy", "method": {"name": "r²SCAN", "program": "dft", "known_error": "On oxides and halides in our tests, it missed measured formation enthalpies by 0.07 eV per atom and volumes by 1% on average. Its competing phases and elements may have used any of our builds. Put on one zero, their energies agreed within 0.13 meV per atom in nine of ten, but about one magnetic run in fifty ended in another state."}, "notes": ["A learned potential took the relaxation's first steps, and DFT finished it. No distortion of lower symmetry was looked for, except any that an order of spins or orbitals brings, so the crystal may be unstable against one.", "The hull is built from a list of measured and predicted phases of these elements, in the same method. Most of those were relaxed by a learned potential and then loosely by DFT, which in a few left the potential's cell as it was.", "In our tests the cohesive energies of 22 transition metals missed by 0.4 eV per atom on average, and a compound carries its elements' errors in proportion.", "A label such as Sr1 counts that element's sites, in the structure's order.", "The formation energy is relative to fcc Sr (ferromagnetic in r²SCAN, unlike the real metal; the moments lower that metal by about 8 meV per Sr atom), fcc Pd (ferromagnetic in r²SCAN, unlike the real metal; the moments lower that metal by about 10 meV per Pd atom) and O₂ molecules.", "The relaxed crystal is itself among the listed phases, one from the Materials Project.", "r²SCAN can choose the wrong magnetic order, or give one to a crystal that really has none."], "caution": "Some of these results are doubtful; see the notes after them.", "structure": {"cell": {"a": 9.685, "c": 23.644}, "sites": [["Sr", "3a", 0, 0, 0], ["Sr", "6c", 0, 0, 0.2508], ["Sr", "9d", 0.3694, 0, 0], ["Sr", "9e", 0.3605, 0, 0.5], ["Sr", "18f", 0.002, 0.631, 0.2474], ["Pd", "3b", 0, 0, 0.5], ["Pd", "6c", 0, 0, 0.1254], ["Pd", "6c", 0, 0, 0.3763], ["O", "18f", 0.0239, 0.1854, 0.9247], ["O", "18f", 0.0247, 0.842, 0.1755], ["O", "18f", 0.0287, 0.1781, 0.4284], ["O", "18f", 0.0275, 0.8422, 0.6736]], "relaxed_in": "r²SCAN", "before_relaxation": {"source": "a calculated one from the Materials Project", "space_group": "R32", "cell": {"a": 9.821, "c": 23.937}, "sites": [["Sr", "3a", 0, 0, 0], ["Sr", "6c", 0, 0, 0.2501], ["Sr", "9d", 0.3665, 0, 0], ["Sr", "9e", 0.359, 0, 0.5], ["Sr", "18f", 0.0031, 0.6332, 0.2477], ["Pd", "3b", 0, 0, 0.5], ["Pd", "6c", 0, 0, 0.125], ["Pd", "6c", 0, 0, 0.3753], ["O", "18f", 0.0258, 0.187, 0.9252], ["O", "18f", 0.0264, 0.8419, 0.1753], ["O", "18f", 0.0271, 0.1781, 0.4277], ["O", "18f", 0.0271, 0.8412, 0.6749]]}}, "values": {"formation_energy_eV_per_atom": -2.317, "energy_above_hull_meV_per_atom": 20, "cohesive_energy_eV_per_atom": 4.94, "band_gap_eV": 1.49, "density_g_per_cm3": 5.79, "volume_Å3_per_atom": 14.55, "magnetic_order": "antiferromagnetic", "kind_of_order_is_decided_in_this_method": true, "net_moment_μB_per_formula_unit": 0.0, "dimensions_of_bonding": 3, "is_polar": false, "nearest_neighbours_Å": {"Pd–O": 2.02, "Sr–O": 2.44}, "neighbours": {"Sr1 and Sr2": "6 O at 2.44 to 2.46 Å [distorted SrO₆ trigonal prism]", "Sr3, Sr4 and Sr5": "8 O at 2.55 to 2.78 Å", "Pd1": "6 O at 2.33 Å [distorted PdO₆ trigonal prism]", "Pd2 and Pd3": "6 O at 2.02 to 2.06 Å [PdO₆ octahedron]", "O1, O2 and O4": "1 Pd at 2.04 to 2.06 Å and 5 Sr at 2.44 to 2.78 Å", "O3": "2 Pd at 2.02 and 2.33 Å and 4 Sr at 2.56 to 2.74 Å"}, "shortest_distances_of_other_pairs_Å": {"Pd–Pd": 2.93, "Sr–Pd": 2.96, "Sr–Sr": 3.57}, "lowest_mixture_of_other_formulas": [{"formula": "Sr4PdO6", "space_group": "R-3c", "share_of_atoms": 0.75, "formation_energy_eV_per_atom": -2.442, "structure_is_from": "the Materials Project"}, {"formula": "Sr3Pd2O6", "space_group": "C2/c", "share_of_atoms": 0.25, "formation_energy_eV_per_atom": -2.022, "structure_is_by_analogy": true}], "energy_above_that_mixture_meV_per_atom": 20}, "notes_on_the_results": {"notes": ["Through their 6 O, Sr1 and Sr2 each share faces with 2 Pd, edges with 9 Sr, and corners with 6 Sr (Sr–O–Sr 168 to 171°). Through its 8 O, Sr3 shares faces with 4 Sr and 2 Pd, edges with 7 Sr, and corners with 4 Sr and 4 Pd. Through their 8 O, Sr4 and Sr5 each share faces with 4 Sr and 2 Pd, edges with 6 Sr and 1 Pd, and corners with 6 Sr and 2 Pd. Through its 6 O, Pd1 shares faces with 2 Pd, edges with 9 Sr, and corners with 6 Sr. Through its 6 O, Pd2 shares faces with 8 Sr, and corners with 6 Sr. Through its 6 O, Pd3 shares faces with 7 Sr and 1 Pd, and corners with 6 Sr.", "Another structure of this formula, one from the Materials Project in space group C2, lies 17 meV per atom below the crystal. That structure has a formation energy of −2.333 eV per atom and 14.6 Å³ per atom, and is listed with 44 atoms in its primitive cell. On its own mesh of k-points, that structure's gap is 1.8 eV in r²SCAN.", "Whether the band gap is direct is left open, since the calculated cell, of 88 atoms, is nearly 4 copies of a smaller one, whose bands it folds together.", "Without a U, the gap in r²SCAN of a compound with moments on an open d shell can be several times too narrow."]}, "run_times": {"relaxation_and_ground_state": ["The learned potential PET-MAD, first guess at the structure, which DFT may not use (44 atoms): 12 s on 4 vCPUs (Intel Xeon).", "r²SCAN single point, 11 runs: from 17 s (44 atoms, 2×2×2 k-mesh, light settings) to 4.3 min (88 atoms, 32 k-points, spin-polarised) on 4 vCPUs, summing to 17 min.", "r²SCAN relaxation, 3 runs (44 atoms): from 39 s (16 k-points, 5 steps) to 3.1 min (4×4×4 k-mesh, 2 steps) on 4 vCPUs, summing to 4.6 min.", "r²SCAN single point (88 atoms, 32 k-points, spin-polarised): 48 s on one H100 GPU.", "r²SCAN single point with band energies, 2 runs (88 atoms, 32 k-points, spin-polarised): 9 s (bands at 26 k-points) and 11 s (bands at 34 k-points) on one H100 GPU.", "Together these used 87 vCPU-minutes and 69 s of an H100."]}}